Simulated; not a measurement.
{"formula": "SrMgIn2I6", "space_group": "R3", "property": "Bader charges", "method": {"name": "r²SCAN+rVV10, with Bader's analysis of the density", "program": "our DFT code", "known_error": "In our tests on over 100 crystals, our DFT code's and VASP's mean charges of an element differed by 0.01 e in the median, and by about 0.3 e at most, in perchlorates, where our DFT code's match a calculation with all the electrons."}, "notes": ["A Bader charge is not an oxidation state: in a salt it's usually smaller, and in an alloy it also counts how the atoms share the space.", "Our own script averages the atoms' charges, and gives any maximum of the density on a bond between two like atoms of a non-metal or metalloid to those atoms.", "The values leave out spin–orbit coupling.", "The remaining notes are on the crystal's structure and ground state.", "The gap of a halide in r²SCAN+rVV10 is typically 25 to 35% too narrow, by our tests.", "With spin–orbit coupling a gap in r²SCAN+rVV10 is usually too narrow, so it needn't be nearer the real one than the gap without."], "values": {"mean_charges_e": {"Sr": 1.54, "Mg": 1.69, "In": 0.66, "I": -0.76}, "mean_basin_volumes_Å3": {"Sr": 20.3, "Mg": 6.6, "In": 35.0, "I": 52.5}}, "structure": {"cell": {"a": 8.371, "c": 20.461}, "sites": [["Sr", "3a", 0, 0, 0], ["Mg", "3a", 0, 0, 0.498], ["In", "3a", 0, 0, 0.2872], ["In", "3a", 0, 0, 0.7911], ["I", "9b", 0.014, 0.4092, 0.2405], ["I", "9b", 0.0785, 0.7128, 0.0781]], "relaxed_in": "r²SCAN+rVV10", "starting_structure": "a calculated one from the Alexandria database"}, "ground_state": {"method": "r²SCAN+rVV10", "program": "our DFT code", "energy_above_hull_meV_per_atom": 77, "magnetic_order": "none"}, "run_times": {"this_property": ["Our DFT code, r²SCAN+rVV10 single point with Bader charges (10 atoms, 98 k-points): 42 s on 4 vCPUs (Intel Xeon)."]}}